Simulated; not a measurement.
{"formula": "Sr8P5Cl", "space_group": "I-4", "property": "spin–orbit splittings at the band edges", "method": {"name": "r²SCAN with spin–orbit coupling", "program": "dft", "known_error": "In our tests on 11 semiconductors with no atom heavier than tellurium, r²SCAN's split-off energies were typically 5% under the measured ones (in Carrier and Wei, arXiv:cond-mat/0403409), while its gaps are usually too narrow, and its spin splittings have had only one test against measurement (Sakano et al., arXiv:1205.3005)."}, "notes": ["The bands, and so the gap, were made self-consistent with spin–orbit coupling, with no atom moved.", "The remaining notes are on the crystal's structure and ground state.", "The gap in r²SCAN+rVV10 is typically 20 to 30% too narrow, by our tests."], "values": {"r²SCAN_gap_without_the_coupling_eV": 1.87, "r²SCAN_gap_with_the_coupling_eV": 1.85, "valence_top_at": "Γ", "conduction_bottom_at": "Γ", "valence_split_off_energy_eV": 0.056, "valence_spin_splitting_meV": 0, "valence_spin_splitting_coefficient_α_eV_Å": "under 0.05", "conduction_spin_splitting_meV": 0, "conduction_spin_splitting_coefficient_α_eV_Å": "under 0.05"}, "structure": {"cell": {"a": 9.237, "c": 9.225}, "sites": [["Sr", "8g", 0.0693, 0.3103, 0.931], ["Sr", "8g", 0.0715, 0.173, 0.3075], ["P", "2a", 0, 0, 0], ["P", "8g", 0.1326, 0.2479, 0.6202], ["Cl", "2c", 0, 0.5, 0.25]], "relaxed_in": "r²SCAN+rVV10", "starting_structure": "a calculated one from the Alexandria database"}, "ground_state": {"method": "r²SCAN+rVV10", "program": "dft", "energy_above_hull_meV_per_atom": 0, "magnetic_order": "none"}, "notes_on_the_results": {"notes": ["Without the coupling, the valence edge at Γ has three levels within 103 meV. With it, the second pair of levels there lies 31 meV lower than the first, and the third 129 meV lower. That fits one threefold level which the crystal field has split, with a split-off energy of 56 meV, though the levels' orbitals weren't examined.", "Without the coupling, the conduction edge isn't a threefold level that lies clear of the other bands, so it gets no split-off energy.", "Spins at the valence edge: the band's two branches lie within 1 meV of each other. Near Γ they have no splitting that is linear in k, or one with a coefficient under 0.05 eV Å. The fit gives about 0.007, which is too small to be resolved here.", "Spins at the conduction edge: the band's two branches lie within 1 meV of each other. Near Γ they have no splitting that is linear in k, or one with a coefficient under 0.05 eV Å. The fit gives about 0.006, which is too small to be resolved here."]}, "run_times": {"this_property": ["r²SCAN single point, 2 runs (14 atoms): 9 s (3×3×3 k-mesh) and 31 s (96 k-points) on 4 vCPUs (Intel Xeon).", "r²SCAN single point with band energies (14 atoms, 3×3×3 k-mesh, bands at 44 k-points): 12 s on 16 vCPUs (AMD EPYC).", "r²SCAN single point with band energies (14 atoms, 3×3×3 k-mesh, bands at 3 k-points): 20 s on 4 vCPUs (Intel Xeon).", "r²SCAN+SOC single point with band energies (14 atoms, 3×3×3 k-mesh, with a search for the band edges over many further k-points): 34 s on 16 vCPUs (AMD EPYC).", "Together these used 16 vCPU-minutes."]}}